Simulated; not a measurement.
{"material": "amorphous SiO₂/largely crystalline HfO₂ with an oxide layer of 75% Ho and 25% Gd", "family": "dipole layers between amorphous silica and largely crystalline hafnia", "design": {"dopant": "Ho", "codopant": "Gd", "share": 25}, "added_cations_1e14_per_cm2": {"Gd": 1.81, "Ho": 5.44}, "method": "Learned potentials made this structure. NEP89 quenched the two films, and PET-MAD relaxed them, and then, with every mass set to 25 u, melted the middle of the stack at 5000 K, held it at 3200 K for 4.5 ps, cooled it to 1400 K in 9 ps and then to 100 K, and relaxed it. r²SCAN in VASP at 420 eV (PAW, Γ point, dipole correction) then relaxed it for up to 12 steps, towards 0.12 eV/Å. Atoms tagged 0 stayed where the potentials put them, and those tagged 2 moved as one body. A threshold shift is the vacuum step of a blank, which is the same stack with a layer of HfO₂, less this stack's. The learned potential is poor for open 4f shells, so it melted Y in place of Gd, and only the DFT relaxation tells the two apart. There Gd is trivalent, with its 4f electrons held in the core, so their levels are left out of the gap. The learned potential is poor for open 4f shells, so it melted Y in place of Ho, and only the DFT relaxation tells the two apart. There Ho is trivalent, with its 4f electrons held in the core, so their levels are left out of the gap. Our DFT code has no PAW file of Eu, Gd or Yb with 4f in the core, so VASP calculated these cells. The undoped ones are our DFT code's.", "check_against_measurements": "This method missed its check: for six elements, differences between mean shifts were 0.32 V off, where 0.25 was allowed and predicting no change gives 0.44. That supports a large change's direction, and not its size. The other quantities are unchecked. Measured with Gd alone, in other stacks: about −0.35 V from a cap of unknown dose, though +0.11 V without the gate's silicon overlayer (Caraveo-Frescas et al., Applied Physics Letters, 2012). No measured shift was compared for Ho.", "limits": "There is no silicon channel, gate metal or fixed charge, and the layer was put at the interface by hand. The potentials have no explicit long-range electrostatics. PET-MAD's energies favour large dipoles more than r²SCAN's do, so it probably exaggerates differences between layers. The slab's free faces can set its gap. The melt's height is fixed by an assumed volume for each oxide, which the added thickness mostly repeats.", "note": "This is one small glass. Its step scatters from glass to glass by 0.6 to 1.2 V, depending on the layer, so only the mean of many is a prediction. A state's shares are of its weight inside VASP's PAW spheres, and another division would give other shares.", "caution": "Some of these results are doubtful; see the notes after them.", "zero_of_the_shifts": "The blank only adds HfO₂ to HfO₂, which should shift nothing, yet its vacuum step lies 0.26 ± 0.05 V from that of the stack with no layer, for an unknown cause. So the zero of these shifts is unsure by about that much, and those from the blank were mostly more negative than the measured ones. This layer's mean shift is negative from the blank and positive from the stack with no layer, so the calculation doesn't show which way it moves a threshold.", "threshold_shift_of_all_cells_V": {"mean": -0.245, "standard_error": 0.076, "cells": 127, "mean_from_the_stack_with_no_layer": 0.015}, "r2SCAN": {"vacuum_step_hafnia_less_silica_eV": -0.655, "slab_gap_eV": 4.425, "highest_filled_state_shares": {"O": 0.92, "Si": 0.01, "Hf": 0.02, "Ho": 0.04, "Gd": 0.01}, "lowest_empty_state_shares": {"O": 0.14, "Si": 0.0, "Hf": 0.85, "Ho": 0.0, "Gd": 0.0}, "threshold_shift_V": -0.806, "largest_force_left_eV_per_angstrom": 0.33, "dopants": {"Gd": {"effective_coordination_number": 5.07, "oxygen_bond_angstrom": 2.306, "share_of_its_oxygens_on_Si": 0.33, "share_of_its_oxygens_on_Hf": 0.56}, "Ho": {"effective_coordination_number": 4.94, "oxygen_bond_angstrom": 2.23, "share_of_its_oxygens_on_Si": 0.54, "share_of_its_oxygens_on_Hf": 0.46}}, "Si_O_Si_bridges": 41, "oxygens_on_one_Si": 14, "O_O_bonds": 0}, "structure_from_the_learned_potentials": {"cell_angstrom": [10.5, 10.5, 29.0], "elements": "O Si O O O O O O O O O O O Si Si Si O O Si Si O O O O Si Si O Si Si O Si O Si O O O O Si O Si Si O O O Si O O O O O Si O O O O O O O Si O Si O Si O O Si Si Si Si O O O Hf O O Hf Hf O O O O O O O O O O O O Hf O O O Hf O Hf O O O O O O Hf O Hf O O Hf Hf Hf O O Hf O O O Hf Hf O O O O Hf O Hf Hf O Hf O Hf O Hf O O Hf Hf O O O Hf O O O Hf Ho Gd O O O O Ho O Ho O Ho Ho O Gd O O O Ho O O", "tags": "01100111000100001100110111110001100100111000001010010110000111100011001111121122222111212221111211212221112211212222112211212122112221122211121211111111111111111111", "positions_angstrom": [[9.02, 7.674, 6.078], [7.408, 9.629, 11.566], [1.767, 4.509, 9.646], [6.569, 7.898, 8.688], [5.704, 0.952, 7.73], [1.594, 8.759, 12.746], [4.852, 6.459, 12.74], [2.504, 1.848, 9.573], [7.184, 9.766, 6.14], [5.627, 4.313, 5.512], [6.888, 3.154, 7.397], [0.99, 2.901, 11.511], [9.786, 10.264, 6.038], [10.114, 6.482, 6.416], [3.222, 9.884, 6.358], [6.782, 3.162, 5.768], [6.373, 9.066, 12.656], [0.167, 5.073, 12.572], [4.653, 4.762, 6.778], [9.652, 3.538, 6.052], [5.976, 6.453, 10.538], [9.643, 4.37, 10.143], [3.261, 10.345, 7.91], [5.669, 2.603, 9.782], [4.529, 6.816, 11.221], [2.16, 6.108, 9.713], [1.409, 7.152, 10.727], [9.274, 4.398, 16.235], [9.175, 4.836, 8.674], [6.327, 1.685, 5.278], [5.993, 0.391, 6.206], [7.969, 5.008, 13.496], [8.928, 9.889, 13.836], [0.166, 2.249, 5.911], [3.303, 5.57, 6.353], [9.509, 2.96, 15.522], [5.41, 5.811, 7.744], [2.508, 6.942, 6.77], [1.907, 9.82, 10.185], [5.199, 2.669, 11.352], [7.656, 8.906, 9.326], [2.224, 7.022, 8.363], [3.272, 8.268, 6.278], [9.987, 6.098, 8.008], [8.67, 9.215, 6.568], [1.891, 0.118, 5.737], [6.986, 10.22, 10.088], [4.352, 3.371, 7.614], [5.135, 1.294, 12.144], [10.084, 5.055, 5.606], [0.534, 0.724, 6.44], [9.058, 2.982, 12.393], [1.067, 7.062, 6.059], [8.045, 10.298, 15.178], [3.676, 3.355, 11.312], [8.748, 9.251, 8.19], [8.274, 3.358, 5.197], [9.363, 3.619, 7.636], [5.638, 2.512, 8.203], [10.334, 0.138, 14.283], [7.581, 3.484, 13.107], [3.768, 8.265, 11.188], [10.15, 3.923, 11.595], [4.597, 10.316, 5.638], [0.81, 0.624, 8.07], [6.348, 6.304, 8.943], [2.293, 3.165, 10.493], [2.138, 8.573, 11.23], [2.168, 0.381, 8.96], [7.698, 5.417, 8.938], [7.086, 2.449, 14.243], [3.642, 5.874, 10.283], [0.342, 7.847, 18.272], [0.463, 8.776, 20.092], [0.425, 8.691, 16.24], [2.119, 0.839, 23.371], [2.193, 10.152, 19.687], [9.436, 6.607, 19.037], [3.868, 7.238, 23.802], [3.868, 10.045, 23.743], [7.367, 10.047, 23.751], [7.37, 1.988, 23.801], [3.869, 4.796, 23.748], [7.095, 0.997, 19.334], [7.384, 4.007, 20.1], [2.3, 8.725, 18.225], [9.109, 4.842, 21.795], [5.427, 9.075, 18.112], [9.118, 7.564, 21.987], [9.118, 0.842, 23.373], [5.617, 10.09, 21.789], [4.057, 4.457, 15.874], [2.079, 6.685, 14.774], [5.525, 10.296, 19.623], [9.246, 9.232, 18.069], [2.119, 6.09, 23.375], [3.892, 6.746, 16.717], [7.356, 9.078, 20.209], [9.108, 10.091, 21.789], [9.623, 3.992, 17.843], [7.367, 4.798, 23.756], [5.618, 4.842, 21.794], [5.62, 0.84, 23.375], [9.034, 1.29, 17.725], [2.175, 5.371, 16.267], [3.86, 3.529, 20.17], [3.869, 1.986, 23.801], [0.37, 3.426, 22.275], [0.363, 2.283, 18.134], [2.272, 4.681, 19.629], [2.116, 4.838, 21.793], [4.072, 9.448, 14.626], [3.871, 8.676, 22.272], [2.12, 2.311, 21.983], [5.619, 7.563, 21.99], [2.116, 10.086, 21.788], [5.747, 5.4, 16.574], [9.152, 4.851, 19.666], [0.367, 10.046, 23.741], [0.37, 7.238, 23.801], [3.878, 8.864, 20.237], [3.752, 0.757, 19.193], [0.369, 8.675, 22.271], [2.122, 3.404, 18.013], [7.369, 3.431, 22.278], [8.733, 10.394, 19.644], [7.37, 7.24, 23.803], [3.87, 3.427, 22.275], [0.497, 0.919, 19.562], [9.75, 10.344, 16.456], [0.371, 1.987, 23.8], [9.118, 6.092, 23.378], [5.621, 2.314, 21.989], [5.911, 6.234, 18.386], [5.498, 4.627, 19.588], [5.62, 6.091, 23.379], [9.119, 2.315, 21.987], [0.368, 4.796, 23.746], [1.52, 6.037, 18.159], [4.138, 7.664, 18.495], [0.367, 3.785, 20.09], [2.119, 7.56, 21.985], [2.493, 1.339, 14.449], [7.368, 8.68, 22.275], [4.162, 7.38, 14.584], [3.366, 2.346, 16.275], [8.415, 0.067, 12.441], [5.68, 3.644, 17.835], [1.003, 0.976, 16.735], [6.363, 3.623, 12.002], [5.62, 0.435, 14.033], [6.179, 6.727, 15.102], [1.963, 9.808, 14.727], [8.991, 8.26, 13.676], [7.074, 6.871, 13.135], [0.142, 6.749, 13.863], [8.205, 8.34, 10.804], [0.636, 2.426, 14.066], [10.227, 5.63, 15.788], [5.291, 1.4, 15.978], [3.795, 6.001, 19.686], [7.131, 2.28, 16.592], [7.651, 4.582, 16.333], [1.663, 3.698, 15.388]]}, "structure_after_r2SCAN": {"cell_angstrom": [10.5, 10.5, 29.0], "elements": "O Si O O O O O O O O O O O Si Si Si O O Si Si O O O O Si Si O Si Si O Si O Si O O O O Si O Si Si O O O Si O O O O O Si O O O O O O O Si O Si O Si O O Si Si Si Si O O O Hf O O Hf Hf O O O O O O O O O O O O Hf O O O Hf O Hf O O O O O O Hf O Hf O O Hf Hf Hf O O Hf O O O Hf Hf O O O O Hf O Hf Hf O Hf O Hf O Hf O O Hf Hf O O O Hf O O O Hf Ho Gd O O O O Ho O Ho O Ho Ho O Gd O O O Ho O O", "tags": "01100111000100001100110111110001100100111000001010010110000111100011001111121122222111212221111211212221112211212222112211212122112221122211121211111111111111111111", "positions_angstrom": [[9.02, 7.674, 6.078], [7.285, 9.82, 11.508], [1.846, 4.531, 9.628], [6.569, 7.898, 8.688], [5.704, 0.952, 7.73], [1.76, 8.957, 12.715], [5.008, 6.509, 12.743], [2.543, 1.851, 9.542], [7.184, 9.766, 6.14], [5.627, 4.313, 5.512], [6.888, 3.154, 7.397], [1.038, 2.927, 11.445], [9.786, 10.264, 6.038], [10.114, 6.482, 6.416], [3.222, 9.884, 6.358], [6.782, 3.162, 5.768], [6.345, 9.211, 12.657], [0.344, 5.096, 12.552], [4.653, 4.762, 6.778], [9.652, 3.538, 6.052], [6.03, 6.446, 10.532], [9.719, 4.463, 10.13], [3.261, 10.345, 7.91], [5.684, 2.596, 9.777], [4.612, 6.808, 11.242], [2.207, 6.132, 9.734], [1.492, 7.193, 10.793], [9.372, 4.923, 15.997], [9.175, 4.836, 8.674], [6.327, 1.685, 5.278], [5.993, 0.391, 6.206], [8.048, 5.189, 13.325], [9.105, 10.099, 13.577], [0.166, 2.249, 5.911], [3.303, 5.57, 6.353], [9.773, 3.436, 15.481], [5.41, 5.811, 7.744], [2.508, 6.942, 6.77], [1.946, 9.818, 10.157], [5.289, 2.706, 11.363], [7.615, 8.95, 9.311], [2.224, 7.022, 8.363], [3.272, 8.268, 6.278], [9.987, 6.098, 8.008], [8.67, 9.215, 6.568], [1.891, 0.118, 5.737], [6.888, 10.282, 9.98], [4.352, 3.371, 7.614], [5.366, 1.38, 12.235], [10.084, 5.055, 5.606], [0.534, 0.724, 6.44], [9.114, 3.095, 12.334], [1.067, 7.062, 6.059], [8.189, 10.44, 14.923], [3.732, 3.33, 11.311], [8.748, 9.251, 8.19], [8.274, 3.358, 5.197], [9.363, 3.619, 7.636], [5.638, 2.512, 8.203], [10.456, 0.434, 14.005], [7.667, 3.645, 13.034], [3.866, 8.28, 11.201], [10.235, 3.992, 11.564], [4.597, 10.316, 5.638], [0.81, 0.624, 8.07], [6.348, 6.304, 8.943], [2.358, 3.168, 10.466], [2.253, 8.637, 11.224], [2.168, 0.381, 8.96], [7.698, 5.417, 8.938], [7.267, 2.691, 14.263], [3.687, 5.904, 10.308], [0.541, 8.462, 18.039], [0.662, 9.49, 19.826], [0.552, 9.185, 16.057], [2.269, 1.595, 23.095], [2.332, 10.835, 19.398], [9.649, 7.242, 18.819], [4.018, 7.994, 23.526], [4.018, 10.8, 23.467], [7.517, 10.802, 23.475], [7.52, 2.744, 23.525], [4.019, 5.551, 23.472], [7.201, 1.67, 18.952], [7.535, 4.674, 19.858], [2.474, 9.391, 17.933], [9.259, 5.598, 21.519], [5.591, 9.657, 17.845], [9.267, 8.319, 21.711], [9.268, 1.597, 23.097], [5.767, 10.846, 21.513], [4.272, 4.914, 15.709], [2.312, 7.017, 14.538], [5.652, 10.926, 19.295], [9.407, 9.803, 17.867], [2.269, 6.845, 23.099], [4.102, 7.272, 16.464], [7.486, 9.827, 19.931], [9.258, 10.846, 21.513], [9.739, 4.605, 17.626], [7.516, 5.553, 23.48], [5.768, 5.597, 21.518], [5.77, 1.596, 23.098], [9.162, 1.783, 17.438], [2.452, 5.82, 16.09], [3.996, 4.226, 19.923], [4.018, 2.742, 23.525], [0.519, 4.182, 21.999], [0.479, 2.889, 17.592], [2.394, 5.324, 19.38], [2.266, 5.593, 21.516], [4.214, 9.877, 14.621], [4.02, 9.431, 21.996], [2.269, 3.067, 21.707], [5.769, 8.318, 21.713], [2.266, 10.842, 21.512], [5.912, 5.942, 16.379], [9.314, 5.502, 19.429], [0.516, 10.801, 23.464], [0.519, 7.994, 23.525], [4.034, 9.582, 19.946], [3.879, 1.401, 18.725], [0.519, 9.43, 21.995], [2.239, 4.019, 17.803], [7.519, 4.187, 22.002], [8.899, 11.061, 19.332], [7.52, 7.995, 23.527], [4.019, 4.182, 21.999], [0.695, 1.614, 19.11], [9.814, 10.785, 16.169], [0.52, 2.742, 23.524], [9.267, 6.848, 23.102], [5.771, 3.069, 21.713], [6.102, 6.853, 18.15], [5.644, 5.329, 19.385], [5.77, 6.846, 23.103], [9.269, 3.07, 21.711], [0.517, 5.552, 23.47], [1.721, 6.671, 17.886], [4.261, 8.286, 18.198], [0.521, 4.531, 19.884], [2.268, 8.316, 21.709], [2.746, 1.745, 14.378], [7.518, 9.436, 21.999], [4.366, 7.844, 14.313], [3.614, 2.76, 16.241], [8.398, 0.248, 12.252], [5.784, 4.242, 17.708], [1.056, 1.473, 16.309], [6.424, 3.727, 11.948], [5.935, 0.685, 14.188], [6.377, 7.195, 14.89], [2.133, 10.242, 14.639], [9.233, 8.478, 13.384], [7.269, 7.089, 12.965], [0.423, 7.014, 13.558], [8.103, 8.449, 10.823], [0.873, 2.804, 13.99], [10.251, 6.142, 15.445], [5.527, 1.763, 16.044], [3.936, 6.677, 19.428], [7.211, 2.831, 16.722], [7.751, 5.029, 16.117], [1.833, 4.148, 15.304]]}, "notes_on_the_results": {"known_limit": "Where our DFT code holds a lanthanide's 4f shell in the core, it uses pslibrary's PAW files with an added f projector. That projector was set by agreement with VASP, so a repeat in VASP isn't wholly independent. "}, "run_times": ["melt and quench of 2 cells with the learned potential PET-MAD, 64 runs (164 atoms): 2,476 to 5,236 s each on 4 vCPUs (AMD EPYC, Intel Xeon).", "r²SCAN relaxation in VASP, 128 runs (164 atoms): 1,748 to 6,874 s each on 16 vCPUs (AMD EPYC, Intel Xeon).", "HSE06 single point in VASP, 4 runs (164 atoms): 1,313 to 2,103 s each on 16 vCPUs (AMD EPYC, Intel Xeon)."]}